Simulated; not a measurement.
{"formula": "AgZn2GaO4", "space_group": "I-42m", "property": "point defect", "of": {"defect": "interstitial H"}, "method": {"name": "HSE06 supercell at one k-point, with the atoms held where r²SCAN left them after a search in PBEsol, and corrected for its size", "program": "VASP 6.6.1, with our DFT code for the band gap and the permittivities, and pydefect 0.10.1 for the correction", "known_error": "Hydrogen's levels were 0.09 eV from measured ones on average in eight semiconductors."}, "notes": ["Charges from +1 to −1 were calculated, in a supercell of 64 atoms whose images lie 9.7 Å apart. There, at one mean-value k-point, away from Γ, VASP relaxed eleven defect structures with PBEsol, and then, with r²SCAN, the best at each charge that the defect held. A relaxation stops, often at its first step in the second functional, once it is predicted to gain under 4 meV more in the first or 8 meV in the second, and that gain is counted. One that runs out of steps may have up to 50 meV left. The size correction (after Kumagai and Oba) uses a static permittivity of 9.4 to 10.9 by axis.", "Only its likeliest places were calculated, so a lower one may have been missed. Only the nearest neighbours are listed, so longer bonds may be left out.", "A shallow level's depth isn't the hybrid's own, since the model takes its mass and permittivity from the study in r²SCAN.", "The remaining notes are on the crystal's structure and ground state.", "r²SCAN puts Cu's and Ag's filled d levels too high, so such a compound's gap is typically 0.8 to 1.5 eV too narrow, and can close."], "caution": "Some of these results are doubtful; see the notes after them.", "values": {"host_band_gap_eV": 1.65, "stable_charges": [1, 0], "transition_levels": [{"charges": "+1/0", "above_valence_band_eV": 1.62, "below_conduction_band_eV": 0.03, "kind": "shallow donor"}]}, "structure": {"cell": {"a": 4.84, "c": 8.588}, "sites": [["Ag", "2a", 0, 0, 0], ["Zn", "4d", 0, 0.5, 0.25], ["Ga", "2b", 0, 0, 0.5], ["O", "8i", 0.2091, 0.2091, 0.3637]], "relaxed_in": "r²SCAN", "starting_structure": "a calculated one from the Alexandria database"}, "ground_state": {"method": "r²SCAN", "program": "our DFT code", "energy_above_hull_meV_per_atom": 79, "magnetic_order": "none"}, "notes_on_the_results": {"notes": ["VASP then ran HSE06 on two of the defect's structures and on the perfect cell, with the atoms held. Those are the states that were stable in r²SCAN or might become so, and the hybrid hasn't tested any other charge. The valence-band top is the perfect cell's highest level, moved by r²SCAN's step from its k-point to the true top, and the gap of 1.6 eV is HSE06's by our DFT code.", "As the Fermi level rises through the gap, the defect's charge goes from +1 to 0. (+1/0) is shallow: no deeper state of its electron was found, and a hydrogen-like model with a calculated band mass of 0.19 free-electron masses binds it by roughly 0.027 eV. No negative state was found to be stable in the gap.", "Counting from the valence-band top, the study from r²SCAN's energies, in the same gap, has (+1/0) shallow, about 0.027 eV from the conduction-band bottom by a hydrogen-like model.", "At a charge of +1, it has 1 O at 1.00 Å.", "In HSE06 some of the charge is in a band at a charge of 0, so that state is left out.", "These further numbers aren't settled. A state at a charge of 0 isn't counted, since some of the charge is in a band. If it is counted, then by HSE06's own states, at +1 and 0, (+1/0) lies 0.61 eV inside the conduction band. The energy of so spread an electron depends on the cell. At its one k-point, the perfect crystal's lowest empty level lies 0.93 eV above the conduction-band bottom, and the electron gains up to 0.16 eV by exchange with itself."]}, "run_times": {"this_property": ["Our DFT code, r²SCAN single point (8 atoms, 5×5×5 k-mesh): 4 s on 4 vCPUs (AMD EPYC 9R45).", "Our DFT code, HSE06 single point (8 atoms, 6×6×6 k-mesh): 22 s on 16 vCPUs (AMD EPYC).", "Our DFT code, r²SCAN single point with band energies (8 atoms, 6×6×6 k-mesh, bands at 4 k-points): 7 s on 4 vCPUs (AMD EPYC).", "Our DFT code, r²SCAN DFPT Γ-point phonons, permittivity and Born charges with their ground state (8 atoms, 432 k-points, 12×12×12 k-mesh for the density and further k-points of its own for the field's response): 2.1 min on 16 vCPUs (AMD EPYC).", "pydefect, finite-size charge corrections, 12 runs: 2 to 3 s each on 4 vCPUs, summing to 25 s.", "Its runs, timed or not, include those on the perfect crystal, and the semilocal search for the defect's structures."]}}